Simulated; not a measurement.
{"material": "amorphous Zr₄₅Cu₃₆P₁₉", "family": "amorphous metals", "design": {"base": "Zr", "second": "P", "second_percent": 19, "third": "Cu", "third_percent": 36, "fourth": null, "fourth_percent": 0}, "nominal_atomic_percent": {"Cu": 36.0, "P": 19.0, "Zr": 45.0}, "method": "One cell of this glass, which learned potentials quenched from the melt and DFT then relaxed. One cell's values scatter about the glass's. So fast a quench leaves more disorder than a real glass has, and the composition may really crystallise or unmix. VASP then calculated the cells in r²SCAN at one k-point, without spin. A cell counts as relaxed if no force is over 0.15 eV/Å. For the moduli, our DFT code relaxed the atoms of this cell further, to a tolerance of 0.01 eV/Å, in r²SCAN at one k-point, at VASP's volume and with spin treated as in VASP. No atom moved by more than 0.06 Å. Our DFT code then relaxed the atoms again under each of six strains, at ±1%. A cell gives no moduli if an atom then moves by over 0.15 Å. One k-point is coarse for a metal, so a finer mesh could move the moduli either way. The moduli are Voigt's averages, an upper bound. Neighbours are counted within the mean of their solid-angle shells (but within 0.4 Å of the sum of their covalent radii for a pair of B or P with B, Si, P or Ge), and their means are over the atoms. The mean bond length averages each kind of bond's median. The formation energy is from the elements' crystals and molecules, whose runs had their own cutoff and k-meshes, with no correction.", "check_against_measurements": {"summary": "Against measurements on amorphous metals, this method's mean error, and its root-mean-square error in a change, were: density 3% high and 9% (31 cases); Young's modulus 9% low and 17% (58 cases, and 2 with no value). Over amorphous materials of all sorts, they were 1% high and 2% for 50 bond lengths, and 1% high and 13% for 53 coordination numbers. No formation energy or thermal conductivity was compared. Magnetisations were compared almost only for alloys rich in Fe, Co and Ni. The spins start parallel, so a dilute alloy can keep a moment here and really be no ferromagnet, as Co₄₅Y₅₅ did, with 0.12 T. Moduli for which DFT relaxed the atoms under strain, as here, weren't compared with measurements. In those that were, a learned potential proposed how the atoms shift, which relaxes them less fully, and so gives stiffer values. So this record's method is probably further below measured moduli, on average, than that comparison shows.", "properties": {"density": {"bar": "missed, with an error in a change of 9%, against a bar of 5.5% and 80% for predicting no change", "least_change_taken_as_resolved": "10%"}, "Young's modulus": {"bar": "unchecked", "least_change_taken_as_resolved": "22%"}}}, "atoms_in_the_cell": {"Cu": 35, "P": 19, "Zr": 44}, "density_g_per_cm3": 6.774, "youngs_modulus_gpa": 86.603, "mean_coordination": 11.592, "mean_bond_length_angstrom": 2.875, "formation_energy_ev_per_atom": -0.551, "bulk_modulus_gpa": 125.876, "shear_modulus_gpa": 31.257, "failures": [], "structure_from_the_learned_potential": {"cubic_cell_side_angstrom": 11.914, "positions_angstrom": {"Cu": [[7.355, 8.514, 0.871], [6.239, 11.705, 8.802], [10.478, 2.602, 7.012], [3.623, 10.55, 2.348], [6.884, 6.664, 5.671], [9.57, 1.886, 2.46], [7.525, 4.54, 4.922], [5.328, 9.83, 7.416], [5.807, 2.342, 9.465], [3.17, 10.936, 7.31], [3.712, 0.82, 0.842], [3.838, 4.228, 3.474], [2.707, 2.853, 1.877], [7.543, 5.1, 7.343], [0.457, 4.925, 5.399], [9.572, 6.991, 1.079], [11.294, 9.295, 8.298], [4.879, 7.971, 5.545], [9.988, 0.627, 5.868], [11.569, 2.53, 4.693], [3.936, 3.304, 11.286], [1.146, 4.242, 3.237], [6.426, 6.187, 1.174], [7.979, 1.237, 9.614], [6.015, 0.427, 11.119], [5.814, 4.713, 9.023], [0.164, 2.316, 2.177], [6.369, 4.246, 11.385], [3.733, 10.406, 11.888], [10.918, 0.263, 3.668], [8.516, 4.854, 0.551], [4.609, 4.674, 1.283], [5.548, 2.268, 0.831], [9.066, 2.69, 4.666], [5.587, 5.875, 3.685]], "P": [[10.659, 10.946, 10.09], [10.726, 6.123, 8.912], [6.912, 9.296, 3.162], [6.835, 11.432, 6.58], [10.771, 2.432, 0.301], [1.319, 1.537, 8.979], [2.348, 5.253, 6.979], [3.018, 8.63, 10.441], [1.828, 11.677, 0.181], [8.64, 11.888, 1.608], [6.518, 2.466, 4.935], [9.939, 7.63, 5.127], [11.756, 7.02, 0.552], [1.922, 4.681, 10.518], [2.979, 0.293, 5.166], [11.912, 10.114, 2.962], [7.872, 8.963, 9.335], [1.2, 9.781, 7.029], [2.346, 7.636, 2.642]], "Zr": [[3.191, 8.047, 7.739], [0.31, 7.206, 6.781], [9.433, 9.577, 2.407], [10.937, 9.984, 5.442], [0.358, 4.065, 8.311], [2.124, 9.449, 4.569], [7.779, 9.215, 5.571], [4.649, 1.536, 3.418], [1.991, 5.542, 1.131], [3.342, 3.384, 8.617], [0.793, 0.53, 6.676], [1.671, 0.313, 2.904], [7.588, 6.75, 10.782], [7.003, 3.732, 2.549], [6.099, 11.196, 1.523], [5.065, 4.476, 6.16], [2.361, 2.958, 5.346], [10.335, 4.403, 2.601], [5.038, 10.538, 4.651], [6.07, 7.241, 8.117], [3.711, 0.555, 9.853], [4.832, 1.24, 6.704], [9.092, 10.971, 7.924], [1.063, 7.078, 10.082], [7.842, 2.156, 7.153], [11.054, 4.784, 11.244], [1.362, 2.251, 11.461], [10.327, 8.432, 10.652], [1.36, 9.14, 0.868], [8.123, 6.774, 3.289], [4.254, 6.245, 10.724], [8.187, 2.155, 0.113], [4.785, 8.047, 2.118], [1.287, 10.663, 9.711], [10.617, 1.554, 9.651], [11.775, 7.237, 3.345], [2.876, 6.33, 4.707], [7.781, 0.217, 4.172], [8.797, 4.184, 9.309], [9.858, 5.055, 5.965], [8.307, 10.81, 11.145], [11.148, 11.762, 0.69], [9.113, 7.597, 7.601], [5.508, 9.338, 10.405]]}}, "structure_relaxed_by_dft": {"cubic_cell_side_angstrom": 11.872, "positions_angstrom": {"Cu": [[7.198, 8.556, 0.867], [6.262, 11.787, 8.745], [11.001, 2.551, 6.441], [3.596, 10.714, 2.338], [6.845, 6.565, 5.811], [9.615, 2.118, 2.471], [7.574, 4.456, 5.126], [5.318, 9.729, 7.404], [6.017, 2.476, 9.449], [3.144, 10.688, 7.045], [3.627, 0.897, 0.831], [3.679, 4.011, 3.591], [2.708, 2.931, 1.677], [7.272, 4.867, 7.608], [0.218, 4.718, 5.337], [9.592, 6.975, 1.215], [11.283, 9.277, 8.219], [4.811, 7.82, 5.442], [9.848, 0.41, 5.96], [11.56, 2.218, 4.122], [3.954, 3.467, 11.323], [1.137, 4.05, 3.233], [6.352, 6.205, 1.356], [8.138, 1.18, 9.618], [6.143, 0.473, 11.054], [5.801, 4.856, 9.464], [11.849, 2.806, 1.537], [6.394, 4.256, 11.67], [3.764, 10.508, 11.807], [10.532, 0.041, 3.579], [8.584, 4.782, 0.926], [4.546, 4.712, 1.51], [5.498, 2.27, 0.897], [9.138, 2.593, 4.801], [5.49, 5.811, 3.779]], "P": [[10.711, 10.838, 9.91], [10.65, 6.016, 8.972], [6.952, 9.424, 3.137], [6.742, 11.392, 6.554], [10.647, 2.412, 11.33], [1.679, 1.617, 8.445], [2.397, 5.227, 6.9], [3.036, 8.697, 10.297], [1.775, 11.768, 0.079], [8.725, 0.113, 1.648], [6.37, 2.416, 5.063], [10.006, 7.078, 5.14], [11.732, 7.268, 0.518], [1.944, 4.777, 10.531], [2.868, 0.239, 4.994], [11.871, 10.154, 2.884], [7.857, 8.753, 9.428], [1.175, 9.528, 6.932], [2.367, 7.656, 2.568]], "Zr": [[3.176, 7.806, 7.644], [0.287, 7.012, 6.749], [9.395, 9.6, 2.192], [10.787, 9.61, 5.342], [0.477, 4.127, 8.326], [2.108, 9.435, 4.469], [7.732, 9.18, 5.554], [4.581, 1.517, 3.434], [1.882, 5.54, 1.171], [3.507, 3.623, 8.664], [0.673, 0.209, 6.422], [1.432, 0.58, 2.743], [7.618, 6.657, 10.953], [6.981, 3.694, 2.753], [6.153, 11.291, 1.52], [4.953, 4.427, 6.077], [2.115, 2.835, 5.585], [10.237, 4.623, 3.269], [5.023, 10.472, 4.691], [6.051, 7.195, 8.187], [3.867, 0.762, 9.864], [4.607, 1.167, 6.788], [8.888, 10.695, 7.989], [1.073, 7.146, 10.018], [7.819, 2.095, 7.2], [11.091, 4.952, 11.442], [1.371, 2.276, 11.035], [10.261, 8.36, 10.532], [1.46, 9.24, 0.809], [8.021, 6.893, 3.397], [4.205, 6.416, 10.957], [8.154, 2.141, 0.184], [4.778, 8.168, 2.297], [1.467, 10.749, 9.514], [10.783, 1.338, 8.907], [11.767, 7.402, 3.217], [2.735, 6.201, 4.553], [7.703, 0.295, 4.15], [8.886, 4.0, 9.597], [9.711, 4.801, 6.632], [8.316, 10.685, 11.156], [11.066, 0.027, 0.426], [9.086, 7.513, 7.542], [5.509, 9.451, 10.275]]}}, "run_times": ["tight r²SCAN relaxation in our DFT code, 6 runs (98 to 102 atoms): 26 to 215 s each on 16 vCPUs (AMD EPYC, Intel Xeon).", "r²SCAN relaxations in our DFT code at a strain of each sign, 28 runs (98 to 102 atoms): 52 to 234 s each on 16 vCPUs (AMD EPYC, Intel Xeon)."]}